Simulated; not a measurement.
{"formula": "La8Sb4Te3", "space_group": "C2/m", "property": "Mössbauer parameters", "of": {"nucleus": "121Sb"}, "method": {"name": "r²SCAN+rVV10", "program": "dft", "known_error": "In our tests its isomer shifts missed 16 measured ones by 0.5 mm/s on average, and its quadrupole couplings missed 83 measured ones of various elements, three of them Sb's, by 10% in the median."}, "notes": ["The parameters are for atoms at rest. Velocities are for the γ ray of 37.13 keV. The coupling is eQVzz, for the ground level's tabulated quadrupole moment Q of −543 mb (Stone, IAEA, INDC(NDS)-0833, 2021). A site's number counts its element's sites in the structure's order.", "The isomer shift is against InSb, from the density at the nucleus by a straight line that is fitted to the measured shifts of 16 sites. In our tests that line put InSb itself at +0.47 mm/s, and not at zero. How well it ranks similar crystals hasn't been tested.", "Spin–orbit coupling is left out, which can move the gradients at and beside Sb and Te. In our tests it moved some heavy elements' by next to nothing, and Bi's in Bi₂Se₃ by over half."], "caution": "Some of these results are doubtful; see the notes after them.", "values": {"sites": {"Sb1": {"isomer_shift_mm_per_s": 1.13, "quadrupole_coupling_mm_per_s": 0.25, "Vzz_1e21_V_per_m2": -0.57, "asymmetry": 0.75, "Vzz_axis": "at 43° to its shortest bond (to La)"}, "Sb2": {"isomer_shift_mm_per_s": 1.15, "quadrupole_coupling_mm_per_s": -0.7, "Vzz_1e21_V_per_m2": 1.59, "asymmetry": 0.66, "Vzz_axis": "at 35° to its shortest bond (to La)"}, "Sb3": {"isomer_shift_mm_per_s": 1.1, "quadrupole_coupling_mm_per_s": 0.76, "Vzz_1e21_V_per_m2": -1.73, "asymmetry": 0.54, "Vzz_axis": "at 36° to its shortest bond (to La)"}}, "mean_isomer_shift_mm_per_s": 1.12}, "structure": {"cell": {"a": 12.899, "b": 12.918, "c": 9.121, "beta": 134.84}, "sites": [["La", "4g", 0, 0.2487, 0], ["La", "4h", 0, 0.2527, 0.5], ["La", "4i", 0.2492, 0, 0.4936], ["La", "4i", 0.2528, 0, 0.0041], ["Sb", "2a", 0, 0, 0], ["Sb", "2d", 0, 0.5, 0.5], ["Sb", "4e", 0.25, 0.25, 0], ["Te", "2c", 0, 0, 0.5], ["Te", "4f", 0.25, 0.25, 0.5]], "relaxed_in": "r²SCAN+rVV10", "starting_structure": "a calculated one from the Alexandria database"}, "ground_state": {"method": "r²SCAN+rVV10", "program": "dft", "energy_above_hull_meV_per_atom": 75, "magnetic_order": "none"}, "notes_on_the_results": {"notes": ["At Sb1, a coarser mesh of k-points changes the quadrupole coupling by 0.03 mm/s.", "At Sb2, a coarser mesh of k-points changes the quadrupole coupling by 0.07 mm/s.", "By Löwdin's projections, Sb1's valence shell holds 1.55 s and 3.82 p electrons, of which the p orbital along the axis of Vzz holds 1.27 electrons, and the two across it 1.28 each on average; Sb2's valence shell holds 1.52 s and 3.88 p electrons, of which the p orbital along the axis of Vzz holds 1.30 electrons, and the two across it 1.29 each on average; Sb3's valence shell holds 1.53 s and 3.90 p electrons, of which the p orbital along the axis of Vzz holds 1.30 electrons, and the two across it 1.30 each on average. These counts move charge from anions to cations, so they compare only between sites with like neighbours, and to about 0.03 electron. In our tests an imbalance of under 0.2 electron followed the gradient poorly. In a few test crystals an s electron was worth about −19 mm/s of shift, and a p electron +1."]}, "run_times": {"this_property": ["r²SCAN+rVV10 single point with electric field gradients, 2 runs (15 atoms): 36 s (192 k-points) and 57 s (7×7×7 k-mesh) on 16 vCPUs.", "r²SCAN+rVV10 single point (15 atoms, 192 k-points): 53 s on 16 vCPUs (AMD EPYC).", "Together these used 39 vCPU-minutes."]}}